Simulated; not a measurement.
{"formula": "C10H8O8Zn", "space_group": "C2/c", "property": "band gap", "method": {"name": "HSE06, without phonons or spin–orbit coupling, but for the values that name the coupling", "program": "dft", "known_error": "In our tests on 150 semiconductors to which it gave 1 to 4 eV, HSE06 missed the measured gap by 0.3 eV on average, and was up to about 1 eV too narrow in ionic ones."}, "notes": ["Coordinates of k are in the reciprocal axes of the conventional cell."], "values": {"band_gap_eV": 2.86, "gap_type": "indirect, but nearly direct", "valence_top_at": "zone-boundary point k = (1, 0, 0)", "conduction_bottom_at": "Γ", "least_direct_gap_eV": 2.89, "least_direct_gap_at": "zone-boundary point k = (1, 0, 0)", "band_gap_with_spin_orbit_eV": 2.86}, "structure": {"cell": {"a": 15.095, "b": 5.841, "c": 11.788, "beta": 100.93}, "sites": [["Zn", "4e", 0, 0.1604, 0.25], ["H", "8f", 0.0134, 0.5138, 0.1192], ["H", "8f", 0.0382, 0.2925, 0.0562], ["H", "8f", 0.1314, 0.1011, 0.6041], ["H", "8f", 0.2207, 0.2785, 0.2], ["C", "8f", 0.0985, 0.187, 0.8671], ["C", "8f", 0.1736, 0.3469, 0.8874], ["C", "8f", 0.1978, 0.0431, 0.5962], ["C", "8f", 0.2444, 0.152, 0.1464], ["C", "8f", 0.2453, 0.3504, 0.4654], ["O", "8f", 0.0274, 0.2272, 0.9063], ["O", "8f", 0.04, 0.3581, 0.1335], ["O", "8f", 0.109, 0.0099, 0.8083], ["O", "8f", 0.1666, 0.4668, 0.4558]], "relaxed_in": "r²SCAN+rVV10", "starting_structure": "a measured one from the Crystallography Open Database"}, "ground_state": {"method": "r²SCAN+rVV10", "program": "dft", "energy_above_hull_meV_per_atom": 200, "band_gap_eV": 2.24, "magnetic_order": "none"}, "notes_on_the_results": {"notes": ["Spin–orbit coupling doesn't change the gap in r²SCAN on this structure, and so is taken not to change HSE06's."]}, "run_times": {"this_property": ["HSE06 single point with band energies (54 atoms, 24 k-points, bands at 3 k-points): 33 s on 32 vCPUs (AMD EPYC).", "r²SCAN single point, 2 runs (54 atoms): 8 s (24 k-points) and 20 s (108 k-points) on 16 vCPUs (AMD EPYC).", "r²SCAN single point with band energies, 3 runs (54 atoms, 24 k-points): from 14 s (bands at 11 k-points) to 19 s (bands at 22 k-points) on 16 vCPUs (AMD EPYC), summing to 50 s.", "r²SCAN+SOC single point with band energies (54 atoms, 24 k-points, with a search for the band edges over many further k-points): 39 s on 16 vCPUs (AMD EPYC).", "Together these used 49 vCPU-minutes.", "Of these, the runs added for a study of the band edges with spin–orbit coupling (methods run: r²SCAN, r²SCAN+SOC) used 31 vCPU-minutes.", "A calculation may also rest on runs that weren't added for it."]}}